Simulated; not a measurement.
{"formula": "TlBr", "space_group": "Pm-3m", "property": "sound speeds, the Debye temperature, and rough estimates of the thermal conductivity", "method": {"name": "Christoffel's equation for sound, starting from the crystal as relaxed in BLYP", "program": "dft", "run_in": "BLYP", "by_quantity": ["Debye temperature, longitudinal speed of sound, transverse speed of sound: BLYP, from the elastic constants"], "in_general": "The elastic constants, from strained cells in the ground state's own method, give the speeds and the Debye temperature. Cahill's model gives the conductivity of a glass, and Slack's formula a rough one for the crystal, with no scattering calculated and the anharmonicity guessed from Poisson's ratio. In our test on 51 measured crystals, with r²SCAN's elastic constants, Slack's was typically off by a factor of 2.6, either way. The ground state's own program gives the stresses. Our own scripts fit the elastic constants to them, and apply the published formulas."}, "values": {"longitudinal_sound_speed_of_a_polycrystal_in_km/s": 1.8, "shear_sound_speed_of_a_polycrystal_in_km/s": 0.79, "Debye_mean_of_the_sound_speeds_in_km/s": 0.79, "highest_sound_speed_in_any_direction_in_km/s": 2.2, "lowest_sound_speed_in_any_direction_in_km/s": 0.49, "acoustic_impedance_of_a_polycrystal_in_MRayl": 11.6, "Debye_temperature_from_the_elastic_constants_in_K": 71, "least_lattice_thermal_conductivity_at_300_K_by_Cahill's_model_in_W/(m_K)": 0.17, "lattice_thermal_conductivity_at_300_K_by_Slack's_formula_in_W/(m_K)": 0.2}, "structure": {"cell": {"a": 4.189}, "sites": [["Tl", "1a", 0, 0, 0], ["Br", "1b", 0.5, 0.5, 0.5]], "relaxed_in": "BLYP", "starting_structure": "a measured one from the Crystallography Open Database"}, "notes_on_the_results": {"notes": ["Sound, from the elastic constants by the DFT code's BLYP: in a polycrystal 1.80 km/s lengthwise and 0.79 in shear, from a bulk modulus of 15.6 GPa, a shear modulus of 4.0 GPa and a density of 6.42 g/cm³. Its acoustic impedance is 11.6 MRayl.", "The three waves' speeds in km/s are 2.20, 0.49 and 0.49 along a. Over all directions they range from 0.49 to 2.20.", "Debye temperature: 71 K, from a mean speed of 0.79 km/s, which is over the single crystal's directions and weights the slowest waves most.", "Cahill's model gives 0.17 W/(m K) at 300 K for the conductivity that its lattice would have as a glass, which is roughly the least that it could have.", "Slack's formula gives 0.17 W/(m K) at 300 K, for 2 atoms in the primitive cell and a Grüneisen parameter of 2.44, which is only guessed from Poisson's ratio, 0.38. No scattering of phonons was calculated."]}, "run_times": {"this_calculation": ["BLYP relaxation in a fixed cell for the elastic constants, 2 runs (2 atoms, 256 k-points, 1 step): 1 s each on 4 vCPUs (Intel Xeon)."]}}